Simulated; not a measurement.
{"formula": "Hf4Fe2Ga5", "space_group": "P2/m", "property": "relaxed structure and formation energy", "method": {"name": "r²SCAN", "program": "dft", "known_error": "On magnetic metals in our tests, it missed measured formation enthalpies by 0.08 eV per atom and volumes by 2% on average. Its competing phases and elements may have used any of our builds. Put on one zero, their energies agreed within 0.13 meV per atom in nine of ten, but about one magnetic run in fifty ended in another state."}, "notes": ["A learned potential took the relaxation's first steps, and DFT finished it. No distortion of lower symmetry was looked for, except any that an order of spins or orbitals brings, so the crystal may be unstable against one.", "The values with spin–orbit coupling rest on a further run, with no atom moved and the spins started along c. All the others leave it out.", "The hull is built from a list of measured and predicted phases of these elements, in the same method. Most of those were relaxed by a learned potential and then loosely by DFT, which in a few left the potential's cell as it was.", "In our tests the cohesive energies of 22 transition metals missed by 0.4 eV per atom on average, and a compound carries its elements' errors in proportion.", "The states at the Fermi level are averaged over about 0.1 eV.", "A label such as Hf1 counts that element's sites, in the structure's order.", "The formation energy is relative to hcp Hf, ferromagnetic bcc Fe and α-Ga.", "Our list of phases has no other structure of this formula, so none was compared.", "r²SCAN puts the magnetic metals Cr, Fe and Co too low in energy beside many of their compounds, so one that has been made can seem unstable, most of all where that element is among its competing phases. In our tests, the formation energies of CoSb, Co₂P, Zr₂Co, HfCo₂, FeGe, FeSi and Cr₃Si lay about 0.1 to 0.2 eV per atom above measured ones, but those of Pt's alloys with Cr or Fe (CrPt₃, FePt, FePt₃ and Fe₃Pt) lay about as far below.", "r²SCAN can give a metal moments that are too large, or that the real one lacks, and can choose the wrong order."], "caution": "Some of these results are doubtful; see the notes after them.", "structure": {"cell": {"a": 6.777, "b": 3.237, "c": 8.58, "beta": 94.76}, "sites": [["Hf", "2m", 0.2658, 0, 0.5565], ["Hf", "2m", 0.328, 0, 0.138], ["Fe", "2n", 0.4314, 0.5, 0.3618], ["Ga", "1b", 0, 0.5, 0], ["Ga", "2n", 0.0523, 0.5, 0.3133], ["Ga", "2n", 0.3242, 0.5, 0.8478]], "relaxed_in": "r²SCAN", "before_relaxation": {"source": "a calculated one from the Alexandria database", "space_group": "P2/m", "cell": {"a": 6.867, "b": 3.215, "c": 8.634, "beta": 93.72}, "sites": [["Hf", "2m", 0.2747, 0, 0.5586], ["Hf", "2m", 0.3252, 0, 0.1405], ["Fe", "2n", 0.4277, 0.5, 0.3584], ["Ga", "1b", 0, 0.5, 0], ["Ga", "2n", 0.0512, 0.5, 0.3191], ["Ga", "2n", 0.3282, 0.5, 0.8505]]}}, "values": {"formation_energy_eV_per_atom": -0.349, "energy_above_hull_meV_per_atom": 133, "cohesive_energy_eV_per_atom": 4.8, "band_gap_eV": 0.0, "states_at_fermi_level_per_eV_per_atom": 0.49, "unenhanced_sommerfeld_coefficient_mJ_per_K2_per_mol_of_atoms": 1.16, "density_g_per_cm3": 10.39, "volume_Å3_per_atom": 17.05, "magnetic_order": "ferromagnetic", "kind_of_order_is_decided_in_this_method": false, "net_moment_μB_per_formula_unit": 1.67, "formation_energy_with_spin_orbit_eV_per_atom": -0.351, "band_gap_with_spin_orbit_eV": 0.0, "states_at_fermi_level_with_spin_orbit_per_eV_per_atom": 0.49, "dimensions_of_bonding": 3, "is_polar": false, "nearest_neighbours_Å": {"Fe–Fe": 2.47, "Fe–Ga": 2.54, "Hf–Fe": 2.56, "Ga–Ga": 2.65}, "neighbours": {"Hf1": "4 Fe (2 at 2.64 and 2 at 2.66 Å), 6 Ga (2 at 2.93, 2 at 2.98 and 2 at 2.99 Å) and 6 Hf at 3.24 to 3.65 Å", "Hf2": "2 Fe at 2.56 Å (78° apart), 8 Ga (2 at 2.85, 2 at 2.92 and 4 at 2.97 Å) and 3 Hf (2 at 3.24 and 1 at 3.46 Å)", "Fe": "1 Fe at 2.47 Å, 2 Ga at 2.54 and 2.57 Å and 6 Hf (2 at 2.56, 2 at 2.64 and 2 at 2.66 Å)", "Ga1": "6 Ga (2 at 2.65, 2 at 2.68 and 2 at 3.24 Å) and 4 Hf at 2.92 Å", "Ga2": "1 Fe at 2.57 Å, 5 Ga (2 at 2.68 to 2.80 and 3 at 3.24 to 3.34 Å) and 6 Hf (2 at 2.93, 2 at 2.97 and 2 at 2.99 Å)", "Ga3": "1 Fe at 2.54 Å, 4 Ga (1 at 2.65, 1 at 2.80 and 2 at 3.24 Å) and 6 Hf (2 at 2.85, 2 at 2.97 and 2 at 2.98 Å)"}, "lowest_mixture_of_other_formulas": [{"formula": "HfGa", "space_group": "I4_1/amd", "share_of_atoms": 0.606, "formation_energy_eV_per_atom": -0.604, "structure_is_by_analogy": true}, {"formula": "Fe3Ga", "space_group": "Pm-3m", "share_of_atoms": 0.242, "formation_energy_eV_per_atom": -0.126, "structure_is_from": "the Materials Project"}, {"formula": "Hf2Ga3", "space_group": "Fdd2", "share_of_atoms": 0.151, "formation_energy_eV_per_atom": -0.561, "structure_is_from": "the Materials Project"}], "energy_above_that_mixture_meV_per_atom": 133}, "notes_on_the_results": {"notes": ["The HfGa in the mixture lies 29 meV per atom below a measured form, which is in space group Pbcm (COD 1522450).", "The magnetic order is undecided, since the lowest states are too close to rank with confidence."]}, "run_times": {"relaxation_and_ground_state": ["The learned potential PET-OMat, first guess at the structure, which DFT may not use (11 atoms): 12 s on 4 vCPUs (AMD EPYC).", "r²SCAN single point, 2 runs (11 atoms): 23 s (240 k-points, light settings) and 40 s (48 k-points, spin-polarised) on 4 vCPUs (Intel Xeon).", "r²SCAN single point, 29 runs: from 13 s (22 atoms, 140 k-points, spin-polarised, light settings) to 2.3 min (44 atoms, 120 k-points, spin-polarised) on 16 vCPUs, summing to 19 min.", "r²SCAN relaxation, 4 runs: from 34 s (11 atoms, 216 k-points, 7 steps) to 3.5 min (44 atoms, 60 k-points, spin-polarised, 9 steps) on 16 vCPUs, summing to 6.2 min.", "r²SCAN single point, 2 runs (22 atoms, spin-polarised, light settings): 29 s (120 k-points) and 75 s (140 k-points) on 16 vCPUs.", "r²SCAN relaxation, 2 runs (22 atoms, 120 k-points, spin-polarised, 7 steps): 4.1 to 7.1 min each on 16 vCPUs.", "r²SCAN single point with band energies (11 atoms, 480 k-points, bands at 344 k-points, spin-polarised): 92 s on 16 vCPUs (Intel Xeon).", "r²SCAN single point with density of states (11 atoms, 108 k-points, 864-point k-mesh for the density of states, spin-polarised): 29 s on 16 vCPUs (Intel Xeon).", "r²SCAN+SOC single point with density of states (11 atoms, 108 k-points, 864-point k-mesh for the density of states): 67 s on 16 vCPUs (AMD EPYC).", "Together these used 11 vCPU-hours."]}}